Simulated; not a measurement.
{"property": "adsorption energy", "adsorbate": "Hf(NEtMe)4", "adsorbate_name": "tetrakis(ethylmethylamido)hafnium", "adsorbate_formula": "C12H32HfN4", "surface": "a free monolayer of MoS₂", "series": ["Adsorption of compounds of Hf on a free monolayer of MoS₂, changing the ligands", "Adsorption of Hf(NEtMe)4 on layered materials, changing the material"], "definition": "The energy of the slab with one adsorbate, less those of the relaxed clean slab and the free adsorbate, so that a negative one means binding. It has no zero-point, thermal or spin–orbit term.", "method": "Plane-wave PAW DFT, with a dipole correction and Gaussian smearing of 0.01 eV, extrapolated to none. r²SCAN+rVV10 relaxed the slabs at a cutoff of 570 eV with a shifted 2×2 mesh. rev-vdW-DF2, RPBE-D3, HSE06-D3 and ωB97M-V are self-consistent single points on those structures, at 510 eV (570 for ωB97M-V). D3 is the dftd3 library's, with zero damping for RPBE and Becke–Johnson damping for HSE06. The free adsorbate is in a box, at Γ, relaxed from a conformer that the learned potential OrbMol chose. The DFT code's cutoffs are the middle of a smooth edge, and its single points have its search for lower electronic states. The slab's runs have no spin, and that with the adsorbate was tested for a magnetic state.", "slab": "The sheet has the bulk crystal's lattice, and one atom is held so that it can't drift. Its cell has 32 S and 16 Mo, and one adsorbate on one side, which is 0.72 per nm².", "search": "The learned potential PET-MAD with D3 and another learned potential proposed poses from 240 starts and 48 further moves. DFT took a few steps in 10 trials, and went on to relax 4. The search was for the whole molecule, and didn't look for its reactions, whose products may lie much lower. Starts were put in contact, so a barrier may lie between the gas and a structure here.", "known_errors": "Against 9 measured energies of hydrocarbons, N₂ and CO on graphite or graphene, r²SCAN+rVV10 passed our check. It missed them by 0.01 eV on average (3% of their mean), and changes between like cases by 0.02 eV (7%). The other methods' errors in the energies were 6% in rev-vdW-DF2 and 6% in RPBE-D3. None of those adsorbates had Hf, so this case counts as unchecked. In 76 adsorptions of molecules on silicon and, less often, its oxide and nitride, mostly weak ones, the mean differences from our values corrected to CCSD(T) were 8% (0.05 eV) for r²SCAN+rVV10, 10% for rev-vdW-DF2, 12% for ωB97M-V, 15% for RPBE-D3 and 17% for HSE06-D3. In 70 random cases, two searches that were at least as thorough as this one differed by over 0.05 eV in five (by up to 1.2 eV, or about 50%), and in a sixth only one of them found a minimum with the molecule whole. So a lower structure is missed in a few per cent or more. In 25 cases, 1.3 to 2 times the area moved the energy by 0.02 eV on average (1%), and 0.19 at most. In 27 cases on nine crystalline faces, a slab half as thick again moved it by 0.01 eV on average (1%) and 0.08 at most, but on rutile TiO₂(110) the thickness moved it by up to 0.3 eV (12%).", "adsorption_energy_eV": {"r²SCAN+rVV10": -0.87, "rev-vdW-DF2": -0.84, "RPBE-D3": -0.97, "HSE06-D3": -1.23, "ωB97M-V": -1.03}, "agreement": "The 5 functionals agree on the sign. They span 0.39 eV, or 45% of r²SCAN+rVV10's value.", "log10_of_the_desorption_rate_per_s": {"about": "Only an estimate, which takes the binding energy for the barrier. Its prefactor of 1e16 per second is assumed, and could be off by two or three powers of ten. Each 0.1 eV of error in the energy is about another, and r²SCAN+rVV10 mostly binds too strongly, so the true rate is probably higher, and may lie outside the range. A reaction may come first.", "150 °C": {"r²SCAN+rVV10": 6, "range_over_the_functionals": [1, 6]}, "300 °C": {"r²SCAN+rVV10": 8, "range_over_the_functionals": [5, 9]}}, "in_r²SCAN+rVV10": {"geometry": {"about": "A bond here is a distance within 0.4 Å of the sum of two covalent radii, or 0.3 Å with H.", "binding": "No atom of it is within bonding distance of the surface, and it has no ordinary hydrogen bond.", "pair_that_comes_nearest_to_a_bond_ang": {"adsorbate H to surface S": 2.73}, "height_of_its_lowest_C_over_the_outermost_S_ang": 3.1, "its_most_changed_bonds_free_and_adsorbed_ang": {"Hf–N": [[2.038, 2.056], [2.05, 2.042], [2.032, 2.027], [2.047, 2.052]], "C–H": [[1.095, 1.105], [1.103, 1.098], [1.098, 1.103], [1.096, 1.093]]}, "largest_move_in_the_slab_but_for_H_ang": {"S": 0.01}, "shortest_distance_to_its_periodic_images_ang": 3.9}, "parts_of_the_energy_eV": {"straining_the_slab": 0.0, "straining_the_adsorbate": 0.06, "between_its_periodic_images_without_the_slab": -0.02, "joining_the_two_in_those_shapes": -0.91}, "rVV10's_term_within_the_whole_eV": -0.73, "bader_charges_e": {"net_on_the_adsorbate's_atoms": 0.04}, "dipole_of_the_free_adsorbate_debye": 0.35, "shift_of_the_vacuum_level_on_adsorption_eV": -0.26, "structure": {"about": "In Å, from the slab's nearest atom, with z along the outward normal.", "cell_ang": [[12.693, 0.0, 0.0], [-6.346, 10.992, 0.0], [0.0, 0.0, 27.0]], "adsorbate": ["Hf 0.84 -1.96 4.57", "C 4.79 -1.12 3.38", "C 3.87 -1.65 4.48", "N 2.75 -2.46 4.01", "C 3.18 -3.72 3.44", "H 4.22 -0.54 2.64", "H 5.56 -0.47 3.80", "H 5.29 -1.93 2.85", "H 3.47 -0.80 5.05", "H 4.48 -2.23 5.19", "H 2.32 -4.36 3.23", "H 3.71 -3.60 2.48", "H 3.85 -4.27 4.12", "C -1.29 -5.55 5.62", "C -1.43 -4.06 5.33", "N -0.43 -3.53 4.42", "C -0.45 -4.13 3.11", "H -0.29 -5.78 6.01", "H -1.44 -6.15 4.72", "H -2.03 -5.87 6.36", "H -2.44 -3.88 4.91", "H -1.37 -3.50 6.26", "H -0.08 -5.17 3.10", "H 0.20 -3.57 2.42", "H -1.46 -4.13 2.66", "C 1.98 -3.42 7.24", "C 1.42 -2.06 7.63", "N 0.82 -1.35 6.52", "C 0.25 -0.09 6.97", "H 2.78 -3.33 6.51", "H 1.20 -4.05 6.81", "H 2.37 -3.93 8.12", "H 0.67 -2.19 8.42", "H 2.22 -1.45 8.08", "H -0.20 0.45 6.13", "H 1.01 0.56 7.42", "H -0.53 -0.25 7.73", "C -2.27 -0.82 3.58", "C -1.19 0.22 3.37", "N 0.15 -0.28 3.61", "C 1.13 0.76 3.37", "H -3.26 -0.39 3.39", "H -2.26 -1.20 4.61", "H -2.13 -1.67 2.91", "H -1.38 1.09 4.03", "H -1.26 0.62 2.35", "H 0.97 1.64 4.01", "H 1.10 1.12 2.33", "H 2.15 0.39 3.55"], "nearest_atoms_of_the_slab": ["S 0.00 0.00 0.00", "S 4.76 -2.74 0.00", "S 1.59 2.76 0.01", "S 3.17 0.01 0.01", "S 1.59 -2.74 0.01", "S -1.59 -2.73 0.00", "S -3.17 0.01 0.01", "S 0.00 -5.49 0.00", "S 3.17 -5.49 0.01", "S -1.59 2.75 0.01", "S 6.34 0.01 0.01", "S -3.17 -5.49 0.01"]}}, "orbital_levels_from_the_vacuum_eV": {"about": "A thin slab's edges differ from a thick crystal's, and may be those of either face. An empty level within 1.2 eV of the vacuum is left out.", "r²SCAN+rVV10": {"clean_slab_over_the_whole_zone": {"highest_filled": -6.16, "lowest_empty": -4.4}, "free_adsorbate": {"highest_filled": -4.68}, "clean_slab_on_the_mesh": {"highest_filled": -6.19, "lowest_empty": -4.34}, "with_the_adsorbate_on_the_mesh": {"highest_filled": -4.71, "lowest_empty": -4.08, "shares_of_those_on_the_adsorbate": [0.98, 0.0]}}, "HSE06": {"clean_slab_over_the_whole_zone": {"highest_filled": -6.38, "lowest_empty": -4.23}, "free_adsorbate": {"highest_filled": -5.32}, "clean_slab_on_the_mesh": {"highest_filled": -6.44, "lowest_empty": -4.16}, "with_the_adsorbate_on_the_mesh": {"highest_filled": -5.31, "lowest_empty": -4.02, "shares_of_those_on_the_adsorbate": [0.99, 0.0]}}}, "runs_below": "They are those on the slab with its adsorbate, and any that ran out of memory. The references' had like inputs, and are left out with their warnings. The first steps were stopped after six on purpose, which the DFT code can call a failure.", "run_times": ["relaxations with a learned potential, and not DFT (97 atoms): 57 s on one shared H100.", "search for poses with the learned potential PET-MAD-S 1.6.0 and D3 (97 atoms): 1,728 s on 16 vCPUs (AMD EPYC).", "r²SCAN+rVV10 first steps from several poses in the DFT code, 3 runs (97 atoms): 537 to 711 s each on 8 vCPUs (AMD EPYC).", "r²SCAN+rVV10 relaxation, 4 runs (97 atoms): 90 to 413 s each on 8 vCPUs (AMD EPYC).", "run in the DFT code that needed more memory, 2 runs: 346 to 413 s each on 8 vCPUs (AMD EPYC).", "r²SCAN+rVV10 single point, 2 runs (97 atoms): 485 to 569 s each on 16 vCPUs (AMD EPYC).", "rev-vdW-DF2 and RPBE single points (97 atoms): 101 s on 8 vCPUs (AMD EPYC).", "HSE06 single point (97 atoms): 21 s on one H200.", "ωB97M-V single point (97 atoms): 79 s on one H100."]}